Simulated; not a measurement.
{"formula": "Ca3In2O6", "space_group": "Pmc2_1", "property": "orbital make-up of the electronic states", "method": {"name": "r²SCAN, with Löwdin's projections of the states", "program": "our DFT code", "known_error": "In our tests on 61 crystals, our DFT code and VASP agreed within 0.05 eV on a centre and 1 point on a share nine times in ten, but another choice of orbitals often changes a share by 10 to 60% of itself, and typically moves a centre by 0.1 eV, or by 0.3 for an early metal's d and 0.7 for a metal's p."}, "notes": ["Our DFT code projects the states on free atoms' orbitals, made orthogonal by Löwdin's method, and our own script averages over energy, so counts and shares are approximate.", "A shell's centre is the mean energy of the middle 80% of its filled states, over all its element's atoms, and its marks are the means around their 10% and 90% points. Its count includes its share of the bonds, so a formally empty shell has one too.", "What a shell has below the lowest energy that is counted, as in the 2s bands of N, O and F, is left out, so its count can be short.", "Energies are from the valence-band top, and states are counted down to −12 eV, or −17 for In 5s. A shell may have gaps between its marks, so its centre is a mean and needn't be a level. Weight in a distant band can pull a mark far out, and the centre too.", "The shares of the highest filled and the lowest empty state are means over any states that are degenerate with them. Those within 0.3 eV can differ, since a flatter band nearby can outweigh that state.", "The empty d shell of Ca is projected on for the shares, and not for the counts.", "The d shell of Ca is wide enough to take in part of the neighbours' states, so its weight in the filled states can be too high.", "These states are calculated without spin–orbit coupling, which would split In 5p.", "The remaining notes are on the crystal's structure and ground state.", "The gap in r²SCAN is typically 20 to 30% too narrow, by our tests."], "caution": "Some of these results are doubtful; see the notes after them.", "structure": {"cell": {"a": 3.22, "b": 10.916, "c": 16.593}, "sites": [["Ca", "2a", 0, 0.1092, 0.0013], ["Ca", "2a", 0, 0.1312, 0.3954], ["Ca", "2a", 0, 0.3714, 0.6928], ["Ca", "2b", 0.5, 0.1533, 0.1881], ["Ca", "2b", 0.5, 0.3405, 0.903], ["Ca", "2b", 0.5, 0.3868, 0.5], ["In", "2a", 0, 0.0972, 0.7735], ["In", "2a", 0, 0.3824, 0.088], ["In", "2a", 0, 0.4002, 0.3122], ["In", "2b", 0.5, 0.1261, 0.5937], ["O", "2a", 0, 0.0018, 0.1404], ["O", "2a", 0, 0.1995, 0.8792], ["O", "2a", 0, 0.2543, 0.5589], ["O", "2a", 0, 0.2952, 0.2063], ["O", "2a", 0, 0.4684, 0.9656], ["O", "2b", 0.5, 0.0396, 0.4799], ["O", "2b", 0.5, 0.033, 0.3018], ["O", "2b", 0.5, 0.2075, 0.7137], ["O", "2b", 0.5, 0.25, 0.0509], ["O", "2b", 0.5, 0.2954, 0.3728], ["O", "2b", 0.5, 0.4691, 0.7919], ["O", "2b", 0.5, 0.4896, 0.6198]], "relaxed_in": "r²SCAN", "starting_structure": "a calculated one from the Materials Project"}, "values": {"filled_shells": {"In 5s": {"electrons_per_atom": 0.6, "centre_eV": -4.6, "lower_mark_eV": -8.4, "upper_mark_eV": -3.9}, "In 5p": {"electrons_per_atom": 0.8, "centre_eV": -2.75, "lower_mark_eV": -3.7, "upper_mark_eV": -1.6}, "O 2p": {"electrons_per_atom": 5.2, "centre_eV": -1.61, "lower_mark_eV": -3.7, "upper_mark_eV": -0.5}}, "shares_within_0.3_eV_of_the_valence_band_top_percent": {"O 2p": 94, "Ca 3d": 3, "the rest": 2}, "shares_within_0.3_eV_of_the_conduction_band_bottom_percent": {"In 5s": 26, "O 2p": 16, "Ca 3d": 3, "In 5p": 1, "the rest": 53}, "shares_of_the_highest_filled_state_percent": {"O 2p": 95, "Ca 3d": 3, "the rest": 2}, "shares_of_the_lowest_empty_state_percent": {"In 5s": 25, "O 2p": 12, "Ca 3d": 3, "In 5p": 1, "the rest": 59}}, "ground_state": {"method": "r²SCAN", "program": "our DFT code", "energy_above_hull_meV_per_atom": 30, "magnetic_order": "none"}, "notes_on_the_results": {"notes": ["The rest of the states lies in shells that aren't named, such as most elements' outer s, or in no orbital, as between the atoms. At the conduction-band bottom it is so large that the named shells are a poor description. Most metals' empty p shells aren't projected on, so their neighbours' counts and shares take in part of that weight."]}, "run_times": {"this_property": ["Our DFT code, r²SCAN single point with density of states, 2 runs (44 atoms, 72 k-points, 340-point k-mesh for the density of states): 3.4 to 5.2 min each on 16 vCPUs (AMD EPYC).", "Of these, the runs added for the analysis of the shells (methods run: r²SCAN) used 54 vCPU-minutes.", "Of these, the runs added for the analysis of the band edges (methods run: r²SCAN) used 83 vCPU-minutes.", "A calculation may also rest on runs that weren't added for it."]}}